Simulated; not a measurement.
{"formula": "CoPdO2", "space_group": "R-3m", "property": "the elastic constants, and the bulk, shear and Young's moduli", "method": {"name": "small strains, starting from the crystal as relaxed in LAK", "program": "VASP 6.6.1", "run_in": "LAK", "as_run": ["VASP strained the relaxed crystal, in LAK."], "in_general": "The cell is strained slightly along each independent direction, its atoms are relaxed, and the elastic constants are read from the stresses, in the ground state's own method and magnetic order. The moduli are Hill's means for a dense polycrystal at 0 K. They say how a perfect crystal gives at first, and nothing of when it yields or breaks. Our DFT code, VASP or ABINIT gives the forces and stresses, and our own scripts fit the constants to them. Outside our DFT code they also relax the atoms, and they correct VASP's stress for its cutoff."}, "notes": ["VASP strained the relaxed crystal, in LAK."], "values": {"bulk_modulus_in_GPa": 197, "shear_modulus_in_GPa": 88, "Young's_modulus_in_GPa": 231}, "structure": {"cell": {"a": 2.887, "c": 17.994}, "sites": [["Co", "3a", 0, 0, 0], ["Pd", "3b", 0, 0, 0.5], ["O", "6c", 0, 0, 0.3868]], "relaxed_in": "LAK", "starting_structure": "a calculated one from the Materials Project"}, "notes_on_the_results": {"notes": ["Elastic constants in GPa (atoms relaxed under strains of about 2%, x along a and y in the plane of a and b): C₁₁ = 317, C₁₂ = 112, C₁₃ = 110, C₃₃ = 519, C₄₄ = 54.1, C₁₄ = −0.3.", "A polycrystal, by Hill's mean: bulk modulus 197 GPa, shear modulus 88.5 GPa, Young's modulus 231 GPa, Poisson's ratio 0.31."]}, "run_times": {"this_calculation": ["The learned potential PET-OMat, finite-difference Hessian to precondition DFT's relaxation, 4 runs (4 atoms): 9 to 11 s each on 4 vCPUs (Intel Xeon), summing to 40 s.", "VASP, LAK relaxation in a fixed cell for the elastic constants, 4 runs (4 atoms, 25×25×25 k-mesh): from 80 min (3 steps) to 89 min (4 steps) on 32 vCPUs, summing to 5.6 h.", "Together these used 179 vCPU-hours."]}}